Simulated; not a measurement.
{"material": "V₃Sb on c-BN(001)", "family": "contacts to nitride semiconductors", "design": {"semiconductor": "c-BN", "face": "(001)", "contact": "V3Sb"}, "name": "V₃Sb on c-BN(001)", "semiconductor": "c-BN", "semiconductor_face": "(001)", "contact": "V3Sb", "contact_structure": "relaxed from COD 1538993", "contact_space_group": "Pm-3n", "spin": "none, so any magnetic order is left out", "terminating_element": null, "segregated_element": null, "method": "Periodic cells of alternating semiconductor and contact, each with two interfaces and its own orientation of the contact, which takes the strain. The learned potential PET-MAD chose each cell's endings and arrangement. Our DFT code then relaxed all but the semiconductor's middle in r²SCAN (PAW, 480 eV). A barrier joins r²SCAN's Fermi level to the bulk's HSE06 band edges through the electrostatic potential in that middle, with spin–orbit coupling in the valence edge. It and the interface energy are means of the cell's two interfaces. The interface energy is against the bulk semiconductor and the strained contact, whose strain energy is the learned potential's, at the chemical potentials given, which are in the middle of any range that is left free, and against the pure element for any added atoms. That with no reservoir has each cell at the potentials that favour it least, of those that the two crystals allow. A relaxation has settled once its forces are under 0.12 eV/Å and the next step promises under 0.03 eV, or once they are under 0.35 eV/Å and two steps have gained under 0.03 eV.", "check_against_measurements": {"summary": "This method failed its comparison with measurements on such contacts. Against published electron barriers of 13 contacts on GaN and AlN, it was 1.16 eV off (root mean square), though studies of n-type and p-type layers differ by more than that among themselves. Within one study, the difference between two contacts was 1.00 eV off, which is worse than the 0.42 eV of predicting none. AlGaN₂, BN, most compounds and interface energies are unchecked. That comparison came before the search was made to favour stoichiometric faces, and a rerun of most of its cases was still worse than predicting none. The calculated gaps of GaN and AlN are 3.15 and 5.61 eV, against a measured 3.43 (Liu et al., MRS Proceedings) and 6.02 (Physical Review B 82, 075208, 2010). So these values are this method's, and aren't known to be a real contact's.", "properties": {}}, "notes": ["with one cell, the barrier is that of the arrangement found, and another search could give a different one", "every interface is clean and at 0 K; the search lets the outer 3 to 4 Å of each crystal mix, which for a reactive metal can take up most or all of the contact, as that may be only 11 Å thick", "the search is short and can miss the lowest arrangement, and the barriers have no image lowering or band bending", "the k-mesh is shifted to leave out the zone's centre, so states at a band's very edge aren't sampled; a negative barrier means that the Fermi level lies in the band, and its size is rough", "VASP supplied the band edges' small steps from the k-mesh to the true extrema, and the spin–orbit shift", "in choosing the cells, any more or less N than a stoichiometric face has was priced at whichever end of the semiconductor's range of chemical potentials favours it least"], "electron_barrier_eV": 2.92, "hole_barrier_eV": 2.86, "hse06_band_gap_eV": 5.78, "interface_energy_J_per_m2": 3.62, "interface_energy_with_no_reservoir_J_per_m2": 3.73, "values_are": "means over the cells", "cells_without_a_result": 0, "barrier_standard_error_eV": 0.63, "barrier_standard_error_is": "from the difference between a cell's two interfaces", "chemical_potentials_against_the_elements_eV": {"B": -1.32, "N": -1.32, "V": -0.19, "Sb": -0.56}, "cells": [{"contact_face": "(100)", "contact_strains_percent": [4.2, 4.2], "area_angstrom2": 26.1, "formula": "B37N37Sb6V20", "electron_barrier_eV": 2.92, "hole_barrier_eV": 2.86, "interface_energy_J_per_m2": 3.62, "rough_electron_barriers_at_the_semiconductors_upper_and_lower_faces_from_the_field_in_its_middle_eV": [2.29, 3.56], "k_mesh": [6, 6, 1], "largest_force_eV_per_angstrom": 0.22, "relaxation_settled": true, "thickest_mixed_layer_angstrom": 0.3, "contact_atoms": 26, "contact_atoms_over_3.6_angstrom_from_the_semiconductors": 15, "structure_from_the_learned_potential": {"lattice_angstrom": [[5.11, 0.0, 0.0], [0.0, 5.11, 0.0], [-1.097, -1.273, 32.463]], "species": ["V", "Sb", "V", "V", "Sb", "V", "V", "N", "N", "B", "B", "B", "B", "N", "N", "N", "N", "B", "B", "B", "B", "N", "N", "N", "N", "B", "B", "B", "B", "N", "N", "N", "N", "B", "B", "B", "B", "N", "N", "N", "N", "B", "B", "B", "B", "N", "N", "N", "N", "B", "B", "B", "B", "N", "N", "N", "N", "B", "B", "B", "B", "N", "N", "N", "N", "B", "B", "B", "B", "N", "N", "N", "N", "B", "B", "B", "B", "N", "N", "N", "V", "V", "B", "V", "V", "V", "Sb", "V", "V", "Sb", "V", "V", "V", "V", "Sb", "V", "V", "Sb", "V", "V"], "cartesian_positions_angstrom": [[4.015, 2.56, -11.594], [0.068, 5.115, -11.579], [1.278, 2.562, -11.539], [2.596, 5.113, -9.958], [2.748, 2.556, -9.261], [0.096, 1.337, -9.233], [0.096, 3.77, -9.236], [3.898, 5.111, -8.157], [1.273, 5.111, -8.158], [2.566, 5.11, -7.287], [0.016, 5.111, -7.212], [0.371, 2.555, -7.124], [2.163, 2.554, -7.075], [2.545, 3.849, -6.33], [2.546, 1.261, -6.33], [0.007, 3.834, -6.3], [0.007, 1.277, -6.3], [3.83, 1.288, -5.427], [3.83, 3.822, -5.428], [1.28, 1.255, -5.38], [1.279, 3.857, -5.38], [3.831, -0.0, -4.523], [3.829, 2.555, -4.522], [1.282, 2.555, -4.511], [1.277, 5.11, -4.487], [2.558, 2.555, -3.606], [2.562, 0.0, -3.602], [5.108, 2.555, -3.609], [5.103, 0.0, -3.602], [2.555, 3.832, -2.71], [2.555, 1.278, -2.71], [5.11, 3.832, -2.71], [5.11, 1.278, -2.71], [3.832, 1.278, -1.807], [3.832, 3.832, -1.807], [1.278, 1.278, -1.807], [1.278, 3.832, -1.807], [3.832, 2.555, -0.903], [3.832, 5.11, -0.903], [1.278, 2.555, -0.903], [1.278, 5.11, -0.903], [0.0, 0.0, 0.0], [0.0, 2.555, 0.0], [2.555, 0.0, 0.0], [2.555, 2.555, 0.0], [0.0, 1.278, 0.903], [0.0, 3.832, 0.903], [2.555, 1.278, 0.903], [2.555, 3.832, 0.903], [1.278, 3.832, 1.807], [1.278, 1.278, 1.807], [3.832, 3.832, 1.807], [3.832, 1.278, 1.807], [1.278, 5.11, 2.71], [1.278, 2.555, 2.71], [3.832, 5.11, 2.71], [3.832, 2.555, 2.71], [2.553, 2.552, 3.602], [2.553, 0.004, 3.602], [0.004, 2.554, 3.6], [0.004, 0.002, 3.601], [0.004, 3.832, 4.509], [2.547, 3.832, 4.507], [0.006, 1.278, 4.513], [2.553, 1.277, 4.521], [3.827, 3.832, 5.372], [3.843, 1.277, 5.398], [1.281, 3.832, 5.399], [1.275, 1.277, 5.418], [3.835, 2.565, 6.293], [3.836, 5.1, 6.292], [1.273, 0.006, 6.341], [1.271, 2.547, 6.342], [5.102, 4.968, 7.159], [5.101, 2.696, 7.16], [2.57, 2.577, 7.228], [2.572, 5.087, 7.227], [2.604, 1.277, 8.096], [0.072, 3.83, 8.147], [2.617, 3.833, 8.153], [4.002, 0.038, 9.152], [3.988, 2.523, 9.156], [1.884, 1.268, 9.421], [1.379, 3.84, 9.76], [0.344, 1.288, 11.12], [2.835, 1.29, 11.335], [4.124, 3.843, 11.47], [1.554, 3.842, 12.518], [4.049, 0.085, 13.785], [1.483, 1.286, 13.701], [4.05, 2.489, 13.786], [1.524, 3.841, 14.891], [2.833, 1.287, 16.108], [0.203, 1.29, 16.124], [4.077, 3.843, 16.15], [1.522, 3.842, 17.369], [4.076, 0.07, 18.533], [1.518, 1.286, 18.528], [4.076, 2.503, 18.534], [1.527, 3.84, 19.766]]}, "structure_relaxed_in_r2scan": {"lattice_angstrom": [[5.11, 0.0, 0.0], [0.0, 5.11, 0.0], [-1.099, -1.267, 32.44]], "species": ["V", "Sb", "V", "V", "Sb", "V", "V", "N", "N", "B", "B", "B", "B", "N", "N", "N", "N", "B", "B", "B", "B", "N", "N", "N", "N", "B", "B", "B", "B", "N", "N", "N", "N", "B", "B", "B", "B", "N", "N", "N", "N", "B", "B", "B", "B", "N", "N", "N", "N", "B", "B", "B", "B", "N", "N", "N", "N", "B", "B", "B", "B", "N", "N", "N", "N", "B", "B", "B", "B", "N", "N", "N", "N", "B", "B", "B", "B", "N", "N", "N", "V", "V", "B", "V", "V", "V", "Sb", "V", "V", "Sb", "V", "V", "V", "V", "Sb", "V", "V", "Sb", "V", "V"], "cartesian_positions_angstrom": [[4.037, 2.554, -11.577], [0.094, 5.109, -11.577], [1.278, 2.554, -11.53], [2.632, 5.11, -9.972], [2.748, 2.555, -9.257], [0.11, 1.345, -9.222], [0.111, 3.764, -9.222], [3.906, 5.11, -8.177], [1.288, 5.111, -8.181], [2.57, 5.108, -7.293], [0.017, 5.11, -7.221], [0.344, 2.555, -7.136], [2.166, 2.556, -7.086], [2.549, 3.846, -6.336], [2.549, 1.263, -6.34], [0.013, 3.84, -6.3], [0.015, 1.271, -6.3], [3.834, 1.288, -5.442], [3.834, 3.823, -5.439], [1.282, 1.251, -5.395], [1.279, 3.856, -5.393], [3.825, 0.001, -4.522], [3.831, 2.555, -4.521], [1.285, 2.552, -4.507], [1.279, 5.109, -4.487], [2.558, 2.555, -3.618], [2.56, -0.0, -3.611], [5.112, 2.555, -3.619], [5.101, -0.0, -3.612], [2.555, 3.832, -2.71], [2.555, 1.278, -2.71], [5.11, 3.832, -2.71], [5.11, 1.278, -2.71], [3.832, 1.278, -1.807], [3.832, 3.832, -1.807], [1.278, 1.278, -1.807], [1.278, 3.832, -1.807], [3.832, 2.555, -0.903], [3.832, 5.11, -0.903], [1.278, 2.555, -0.903], [1.278, 5.11, -0.903], [0.0, 0.0, 0.0], [0.0, 2.555, 0.0], [2.555, 0.0, 0.0], [2.555, 2.555, 0.0], [0.0, 1.278, 0.903], [0.0, 3.832, 0.903], [2.555, 1.278, 0.903], [2.555, 3.832, 0.903], [1.278, 3.832, 1.807], [1.278, 1.278, 1.807], [3.832, 3.832, 1.807], [3.832, 1.278, 1.807], [1.278, 5.11, 2.71], [1.278, 2.555, 2.71], [3.832, 5.11, 2.71], [3.832, 2.555, 2.71], [2.552, 2.554, 3.607], [2.552, 0.007, 3.609], [0.001, 2.553, 3.608], [0.002, 0.007, 3.609], [0.002, 3.835, 4.508], [2.547, 3.835, 4.507], [0.006, 1.28, 4.52], [2.551, 1.282, 4.524], [3.823, 3.832, 5.384], [3.838, 1.278, 5.418], [1.278, 3.838, 5.415], [1.274, 1.279, 5.434], [3.825, 2.573, 6.302], [3.828, 5.092, 6.299], [1.265, 0.008, 6.35], [1.263, 2.554, 6.345], [5.094, 4.974, 7.168], [5.093, 2.698, 7.168], [2.56, 2.583, 7.253], [2.564, 5.089, 7.252], [2.583, 1.281, 8.11], [0.058, 3.836, 8.175], [2.604, 3.836, 8.174], [3.997, 0.063, 9.164], [3.994, 2.501, 9.165], [1.901, 1.275, 9.438], [1.4, 3.843, 9.764], [0.348, 1.283, 11.158], [2.889, 1.284, 11.359], [4.2, 3.838, 11.475], [1.633, 3.84, 12.507], [4.068, 0.082, 13.775], [1.503, 1.285, 13.709], [4.068, 2.488, 13.776], [1.554, 3.84, 14.889], [2.84, 1.286, 16.116], [0.237, 1.286, 16.124], [4.098, 3.841, 16.143], [1.544, 3.841, 17.371], [4.087, 0.071, 18.524], [1.531, 1.286, 18.523], [4.087, 2.502, 18.524], [1.548, 3.842, 19.742]]}}], "notes_on_the_results": {"notes": ["the search could add or remove atoms at the chemical potentials given, as if from a reservoir, and the interface energy includes what that gained; had the two crystals been their only source, with pure elements left over, the same cells would give 3.73 J/m², or less if those elements reacted in turn"]}, "run_times": ["structure search with the learned potential PET-MAD (100 atoms): 571 s on 16 vCPUs (Intel Xeon).", "r²SCAN relaxation in our DFT code (100 atoms): 138 s on 16 vCPUs (Intel Xeon).", "r²SCAN single point in our DFT code (100 atoms): 377 s on 16 vCPUs (Intel Xeon)."]}